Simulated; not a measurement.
{"series": "A molecule breaks one of a surface atom's bonds (the etchant: H₂O; the proton's relay: H₂O; the atom's end groups: F₃; the atom's bonds to the solid: 1; the earlier steps: 2 × HF; the kind of bond: one to the solid)", "what_changes": "the surface and its site", "about": "These values are gathered from the members' own records, and the series may have further members that aren't given here. A pair of members is compared in the methods that have both. The methods disagree on it if two put it in opposite orders, each by more than any stated margin, and it's otherwise too close to tell if one is within that margin. Signs are counted likewise. A percentage is null where the mean size is within the margin. Agreement between methods doesn't show that they're right.", "quantities": [{"quantity": "the adsorption energy, in eV", "methods_and_checks": ["Plane-wave PAW DFT on slabs in VASP 6.6.1, with no zero-point terms. A learned potential proposed the structures, r²SCAN+rVV10 converged them, and any other method is a single point on those. Where 17 saddles from the same search were set against experiments, mostly for small molecules on silicon and metals, r²SCAN+rVV10's energy from the gas was off by 0.38 eV on average (70% of their mean size), and too low in 16. Against seven measured activation energies of eliminations from silanes, halodisilanes and germanes in the gas, r²SCAN+rVV10 with zero-point terms was off by 0.18 eV on average (8%), and missed our mark on the changes between like reactions (0.28 eV off, or about 100% of their mean size). On those molecules ωB97M-V (7%) and CCSD(T) (5%) met our marks. The highest step of one atom's removal didn't predict the measured activation energies of eight whole etches of Si and SiO₂, and missed our mark. Three of those, all by halogens or their atoms, had a stage for which no path to a stable product was found, and the other five were off by 0.8 eV on average (about 80%). These checks, and any counts of repeated searches, are from calculations in our DFT code, another code. The quickest 26 of 28 steps that were searched afresh in both codes had the same sort of outcome, though in one a search found only a part of the path. Their r²SCAN+rVV10 barriers and other energies differed by a mean 0.018 eV (under 2%), and by at most 0.05 eV but for two reaction energies (0.13 and 0.28 eV), whose searches probably found different products. The other 2 weren't compared. RPBE has no dispersion term, so can put a state that dispersion binds, as it does a large adsorbed molecule, far too high. The methods' agreement is therefore also counted without it. A value “on a cluster” is a hybrid's on the slab, corrected to the named method on a cluster that is cut from it, and so isn't independent of that hybrid's."], "members": [{"member": "amorphous SiO₂ with 4.1 OH per nm²; site 1; (*O)SiF₃; bond to *O (a back bond)", "note": "Its own record lists a doubt.", "r²SCAN+rVV10": -1.34, "CCSD(T) on a cluster": -1.09, "HSE06-D3(BJ)": -1.16, "rev-vdW-DF2": -1.16, "RPBE": -0.19, "ωB97M-V on a cluster": -1.21}, {"member": "α-cristobalite SiO₂(101) with 4.9 single silanols per nm²; site 1; (*O)SiF₃; bond to *O (a back bond)", "note": "Its own record lists a doubt. Its path starts with one bond already parted, for which no saddle was located.", "r²SCAN+rVV10": -1.57, "CCSD(T) on a cluster": -1.31, "HSE06-D3(BJ)": -1.39, "rev-vdW-DF2": -1.4, "RPBE": -0.4, "ωB97M-V on a cluster": -1.43}], "agreement": {"margin": 0.03, "all methods but CCSD(T) on a cluster and RPBE and ωB97M-V on a cluster": {"on_each_member's_sign": {"agree": 2, "disagree": 0}, "on_each_pair's_order": {"agree": 1, "disagree": 0}}, "all methods": {"on_each_member's_sign": {"agree": 2, "disagree": 0}, "on_each_pair's_order": {"agree": 1, "disagree": 0}}, "HSE06-D3(BJ) against r²SCAN+rVV10": {"on_each_member's_sign": {"agree": 2, "disagree": 0}, "on_each_pair's_order": {"agree": 1, "disagree": 0}, "mean_difference": 0.18, "mean_absolute_difference_as_percent_of_the_mean_size": 12.4, "mean_absolute_difference_in_changes_between_members_as_percent_of_their_mean_size": 0.0}, "rev-vdW-DF2 against r²SCAN+rVV10": {"on_each_member's_sign": {"agree": 2, "disagree": 0}, "on_each_pair's_order": {"agree": 1, "disagree": 0}, "mean_difference": 0.175, "mean_absolute_difference_as_percent_of_the_mean_size": 12.0, "mean_absolute_difference_in_changes_between_members_as_percent_of_their_mean_size": 4.3}, "CCSD(T) on a cluster against r²SCAN+rVV10": {"on_each_member's_sign": {"agree": 2, "disagree": 0}, "on_each_pair's_order": {"agree": 1, "disagree": 0}, "mean_difference": 0.255, "mean_absolute_difference_as_percent_of_the_mean_size": 17.5, "mean_absolute_difference_in_changes_between_members_as_percent_of_their_mean_size": 4.3}, "RPBE against r²SCAN+rVV10": {"on_each_member's_sign": {"agree": 2, "disagree": 0}, "on_each_pair's_order": {"agree": 1, "disagree": 0}, "mean_difference": 1.16, "mean_absolute_difference_as_percent_of_the_mean_size": 79.7, "mean_absolute_difference_in_changes_between_members_as_percent_of_their_mean_size": 8.7}, "ωB97M-V on a cluster against r²SCAN+rVV10": {"on_each_member's_sign": {"agree": 2, "disagree": 0}, "on_each_pair's_order": {"agree": 1, "disagree": 0}, "mean_difference": 0.135, "mean_absolute_difference_as_percent_of_the_mean_size": 9.3, "mean_absolute_difference_in_changes_between_members_as_percent_of_their_mean_size": 4.3}}}, {"quantity": "the reaction energy, in eV", "methods_and_checks": ["Plane-wave PAW DFT on slabs in VASP 6.6.1, with no zero-point terms. A learned potential proposed the structures, r²SCAN+rVV10 converged them, and any other method is a single point on those. Where 17 saddles from the same search were set against experiments, mostly for small molecules on silicon and metals, r²SCAN+rVV10's energy from the gas was off by 0.38 eV on average (70% of their mean size), and too low in 16. Against seven measured activation energies of eliminations from silanes, halodisilanes and germanes in the gas, r²SCAN+rVV10 with zero-point terms was off by 0.18 eV on average (8%), and missed our mark on the changes between like reactions (0.28 eV off, or about 100% of their mean size). On those molecules ωB97M-V (7%) and CCSD(T) (5%) met our marks. The highest step of one atom's removal didn't predict the measured activation energies of eight whole etches of Si and SiO₂, and missed our mark. Three of those, all by halogens or their atoms, had a stage for which no path to a stable product was found, and the other five were off by 0.8 eV on average (about 80%). These checks, and any counts of repeated searches, are from calculations in our DFT code, another code. The quickest 26 of 28 steps that were searched afresh in both codes had the same sort of outcome, though in one a search found only a part of the path. Their r²SCAN+rVV10 barriers and other energies differed by a mean 0.018 eV (under 2%), and by at most 0.05 eV but for two reaction energies (0.13 and 0.28 eV), whose searches probably found different products. The other 2 weren't compared. RPBE has no dispersion term, so can put a state that dispersion binds, as it does a large adsorbed molecule, far too high. The methods' agreement is therefore also counted without it. A value “on a cluster” is a hybrid's on the slab, corrected to the named method on a cluster that is cut from it, and so isn't independent of that hybrid's."], "members": [{"member": "amorphous SiO₂ with 4.1 OH per nm²; site 1; (*O)SiF₃; bond to *O (a back bond)", "note": "Its own record lists a doubt.", "r²SCAN+rVV10": 0.15, "CCSD(T) on a cluster": 0.19, "HSE06-D3(BJ)": 0.16, "rev-vdW-DF2": 0.09, "RPBE": -0.13, "ωB97M-V on a cluster": 0.16}, {"member": "α-cristobalite SiO₂(101) with 4.9 single silanols per nm²; site 1; (*O)SiF₃; bond to *O (a back bond)", "note": "Its own record lists a doubt.", "r²SCAN+rVV10": 0.17, "CCSD(T) on a cluster": 0.25, "HSE06-D3(BJ)": 0.22, "rev-vdW-DF2": 0.13, "RPBE": -0.14, "ωB97M-V on a cluster": 0.21}], "agreement": {"margin": 0.03, "all methods but CCSD(T) on a cluster and RPBE and ωB97M-V on a cluster": {"on_each_member's_sign": {"agree": 2, "disagree": 0}, "on_each_pair's_order": {"agree": 0, "disagree": 0, "too_close_to_tell": 1}}, "all methods": {"on_each_member's_sign": {"agree": 0, "disagree": 2}, "on_each_pair's_order": {"agree": 0, "disagree": 0, "too_close_to_tell": 1}}, "HSE06-D3(BJ) against r²SCAN+rVV10": {"on_each_member's_sign": {"agree": 2, "disagree": 0}, "on_each_pair's_order": {"agree": 0, "disagree": 0, "too_close_to_tell": 1}, "mean_difference": 0.03, "mean_absolute_difference_as_percent_of_the_mean_size": 18.8, "mean_absolute_difference_in_changes_between_members_as_percent_of_their_mean_size": null}, "rev-vdW-DF2 against r²SCAN+rVV10": {"on_each_member's_sign": {"agree": 2, "disagree": 0}, "on_each_pair's_order": {"agree": 0, "disagree": 0, "too_close_to_tell": 1}, "mean_difference": -0.05, "mean_absolute_difference_as_percent_of_the_mean_size": 31.2, "mean_absolute_difference_in_changes_between_members_as_percent_of_their_mean_size": null}, "CCSD(T) on a cluster against r²SCAN+rVV10": {"on_each_member's_sign": {"agree": 2, "disagree": 0}, "on_each_pair's_order": {"agree": 0, "disagree": 0, "too_close_to_tell": 1}, "mean_difference": 0.06, "mean_absolute_difference_as_percent_of_the_mean_size": 37.5, "mean_absolute_difference_in_changes_between_members_as_percent_of_their_mean_size": null}, "RPBE against r²SCAN+rVV10": {"on_each_member's_sign": {"agree": 0, "disagree": 2}, "on_each_pair's_order": {"agree": 0, "disagree": 0, "too_close_to_tell": 1}, "mean_difference": -0.295, "mean_absolute_difference_as_percent_of_the_mean_size": 184.4, "mean_absolute_difference_in_changes_between_members_as_percent_of_their_mean_size": null}, "ωB97M-V on a cluster against r²SCAN+rVV10": {"on_each_member's_sign": {"agree": 2, "disagree": 0}, "on_each_pair's_order": {"agree": 0, "disagree": 0, "too_close_to_tell": 1}, "mean_difference": 0.025, "mean_absolute_difference_as_percent_of_the_mean_size": 15.6, "mean_absolute_difference_in_changes_between_members_as_percent_of_their_mean_size": null}}}]}